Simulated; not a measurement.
{"formula": "AgCuCr2O4", "space_group": "P-6m2", "property": "band gap and magnetic moments under pressure", "method": {"name": "r²SCAN+U (U = 1 eV on Cr), from cells of slightly less and more volume with the shape and atoms relaxed, at 0 K", "program": "dft", "known_error": "In our tests of r²SCAN on nine mostly stiff crystals without moments, the gap's dE/d ln V was on average 1.0 eV from the measured one and its dE/dP 7 meV per GPa, though a soft crystal's error per GPa can be many times that, and those tests say nothing of a magnet's slopes."}, "notes": ["The remaining notes are on the crystal's structure and ground state.", "In our tests on oxides, the gap in r²SCAN with a U missed measured ones by 0.5 eV on average, and was about as often too wide as too narrow.", "r²SCAN+U can choose the wrong magnetic order, or give one to a crystal that really has none."], "caution": "The crystal's structure or ground state is in some doubt; see the notes after the results.", "structure": {"cell": {"a": 2.978, "c": 11.902}, "sites": [["Ag", "1a", 0, 0, 0], ["Cu", "1d", "1/3", "2/3", 0.5], ["Cr", "2i", "2/3", "1/3", 0.2608], ["O", "2g", 0, 0, 0.1763], ["O", "2h", "1/3", "2/3", 0.3457]], "relaxed_in": "r²SCAN+U (U = 1 eV on Cr)", "starting_structure": "a calculated one from the Open Quantum Materials Database"}, "values": {"gap_slope_with_pressure_meV_per_GPa": 11.0, "gap_slope_with_log_volume_eV": -1.72, "least_direct_gap_slope_with_log_volume_eV": -2.59, "log_moment_slope_with_log_volume": 0.25, "hydrostatic_bulk_modulus_GPa": 157}, "ground_state": {"method": "r²SCAN+U", "program": "dft", "energy_above_hull_meV_per_atom": 0, "band_gap_eV": 1.72, "magnetic_order": "antiferromagnetic"}, "notes_on_the_results": {"notes": ["With 2% less and more volume (steps of 0.02 in ln V), and the shape and atoms relaxed, in the same magnetic order, the pressure changes by +3.26 and −3.02 GPa, which is a bulk modulus of 157 GPa. Each 1% of volume changes a by 0.44% and c by 0.12%.", "The r²SCAN+U gap changes by +34 meV when squeezed and by −35 meV when stretched, so dE/d ln V is −1.72 eV and dE/dP is 11.0 meV per GPa.", "The least direct gap changes by +51 meV when squeezed and by −52 meV when stretched, so its dE/d ln V is −2.59 eV and its dE/dP is 16.5 meV per GPa.", "The integral of the spin density's size, which is 0.76 μB per atom, changes by −0.51% when squeezed and by +0.50% when stretched, so d ln m/d ln V is 0.25.", "The remaining notes are on the crystal's structure and ground state.", "In its magnetic order, a distortion strains the crystal by up to 0.3% and shifts atoms by up to 0.01 Å, which is averaged out in the structure that is given."]}, "run_times": {"this_property": ["r²SCAN+U relaxation in a fixed cell, 6 runs (32 atoms, 120 k-points, spin-polarised): from 67 s (1 step) to 2.4 min (4 steps) on 16 vCPUs, summing to 10 min.", "r²SCAN+U single point with band energies, 3 runs (32 atoms, 120 k-points, spin-polarised): from 59 s (bands at 29 k-points) to 70 s (bands at 28 k-points) on 16 vCPUs (AMD EPYC), summing to 3.3 min.", "Together these used 3.7 vCPU-hours."]}}